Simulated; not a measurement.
{"formula": "HgSO4", "space_group": "Pmn2_1", "property": "dielectric response", "method": {"name": "r²SCAN perturbation theory, at 0 K", "program": "dft", "known_error": "In our tests against measurements, in r²SCAN, electronic permittivities of main-group and closed-shell compounds were typically 4% too high (65 crystals), and static ones under 20 were 4% off (85, mostly measured at room temperature)."}, "notes": ["The indices and the reflectance, at normal incidence, hold well below the gap and above the vibrations, and the polarisability is by Clausius and Mossotti's relation. A single permittivity is a mean over directions, and the single index and the reflectance follow from the mean electronic permittivity. The principal indices are listed lowest first, and the birefringence is their spread.", "Tensors have x along a and y in the plane of a and b, and a Born tensor is that of the atom at its site's listed position, with a row for each direction of the field. An element's sites are numbered in the structure's order.", "The listed frequencies are harmonic, at Γ and transverse, with each degenerate set given once. Stability away from Γ wasn't calculated.", "The static permittivity is for a cell that keeps its shape, so it leaves out any part from a piezoelectric strain.", "The values leave out spin–orbit coupling.", "The remaining notes are on the crystal's structure and ground state.", "The gap in r²SCAN is typically 20 to 30% too narrow, by our tests."], "structure": {"cell": {"a": 6.627, "b": 4.797, "c": 4.849}, "sites": [["Hg", "2a", 0, 0.1758, 0], ["S", "2a", 0, 0.6768, 0.4889], ["O", "2a", 0, 0.3734, 0.4345], ["O", "2a", 0, 0.7145, 0.7909], ["O", "4b", 0.1775, 0.8139, 0.3566]], "relaxed_in": "r²SCAN", "starting_structure": "a measured one from the Crystallography Open Database"}, "values": {"static_permittivity": 12.1, "electronic_permittivity": 3.58, "ionic_permittivity": 8.5, "refractive_index": 1.89, "principal_refractive_indices": [1.845, 1.858, 1.973], "birefringence": 0.128, "reflectance_below_the_gap": 0.095, "electronic_polarisability_Å3_per_formula_unit": 8.51, "static_permittivity_tensor": [[11.7, 0, 0], [0, 13.0, 0], [0, 0, 11.5]], "electronic_permittivity_tensor": [[3.89, 0, 0], [0, 3.4, 0], [0, 0, 3.45]], "born_charges_e": [{"site": "Hg", "mean": 2.86, "tensor": [[3.09, 0, 0], [0, 2.72, 0.17], [0, 0.13, 2.78]]}, {"site": "S", "mean": 3.98, "tensor": [[4.36, 0, 0], [0, 3.9, 0.05], [0, 0.69, 3.69]]}, {"site": "O1", "mean": -1.67, "tensor": [[-0.94, 0, 0], [0, -2.5, -0.57], [0, -0.81, -1.58]]}, {"site": "O2", "mean": -1.67, "tensor": [[-0.94, 0, 0], [0, -1.57, -0.45], [0, -0.46, -2.49]]}, {"site": "O3", "mean": -1.76, "tensor": [[-2.79, -0.69, 0.45], [-0.41, -1.28, 0.37], [0.19, 0.23, -1.2]]}], "infrared_active_frequencies_cm-1": [41, 55, 92, 95, 97, 121, 140, 151, 235, 238, 293, 404, 490, 492, 566, 569, 571, 646, 648, 973, 979, 997, 1044, 1075, 1085, 1129], "permittivity_that_each_adds": [0.31, 0.06, 2.62, 1.98, 1.87, 0.07, 0.1, 0.01, 0.16, 0.16, 0.22, 0.01, 0.0, 0.0, 0.05, 0.03, 0.04, 0.05, 0.04, 0.0, 0.0, 0.33, 0.02, 0.16, 0.15, 0.04], "other_optical_frequencies_cm-1": [43, 106, 152, 268, 399, 578, 1047], "highest_polar_longitudinal_frequency_cm-1": 1188}, "measured": ["Measured: refractive index 1.81 (at 589 nm, middle principal value)."], "ground_state": {"method": "r²SCAN", "program": "dft", "energy_above_hull_meV_per_atom": 0, "magnetic_order": "none"}, "notes_on_the_results": {"notes": ["Of the 8.50 that the ions add to the mean permittivity, 2.62 comes from the vibration at 92 cm⁻¹ (kinetic energy 55% O, 29% Hg and 17% S), 1.98 from that at 95 cm⁻¹ (66% O, 22% Hg and 12% S) and 1.87 from that at 97 cm⁻¹ (52% O, 29% Hg and 19% S). The lowest vibration that adds 0.1 or more is at 41 cm⁻¹ (92% Hg), and adds 0.31. The polar vibrations' mean frequency, weighted by what each adds and taken over inverse squares, is 94 cm⁻¹.", "The lowest optical vibration's kinetic energy is 92% Hg, and the highest one's 57% O and 43% S."]}, "run_times": {"this_property": ["r²SCAN DFPT Γ-point phonons, permittivity and Born charges with their ground state (12 atoms, 96 k-points, further k-points of its own for the field's response): 1.8 min on 4 vCPUs (AMD EPYC 9R45)."]}}